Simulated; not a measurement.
{"formula": "MoMn2GaN", "space_group": "P4/mmm", "property": "relaxed structure and formation energy", "method": {"name": "r²SCAN", "program": "dft", "known_error": "On magnetic metals in our tests, it missed measured formation enthalpies by 0.08 eV per atom and volumes by 2% on average. Its competing phases and elements may have used any of our builds. Put on one zero, their energies agreed within 0.13 meV per atom in nine of ten, but about one magnetic run in fifty ended in another state."}, "notes": ["A learned potential took the relaxation's first steps, and DFT finished it. No distortion of lower symmetry was looked for, except any that an order of spins or orbitals brings, so the crystal may be unstable against one.", "The hull is built from a list of measured and predicted phases of these elements, in the same method. Most of those were relaxed by a learned potential and then loosely by DFT, which in a few left the potential's cell as it was.", "In our tests the cohesive energies of 22 transition metals missed by 0.4 eV per atom on average, and a compound carries its elements' errors in proportion.", "The states at the Fermi level are averaged over about 0.1 eV.", "Our list of phases has no other structure of this formula, so none was compared.", "r²SCAN can give a metal moments that are too large, or that the real one lacks, and can choose the wrong order."], "caution": "Some of these results are doubtful; see the notes after them.", "values": {"formation_energy_eV_per_atom": -0.377, "energy_above_hull_meV_per_atom": 19, "cohesive_energy_eV_per_atom": 4.32, "band_gap_eV": 0.0, "states_at_fermi_level_per_eV_per_atom": 0.31, "unenhanced_sommerfeld_coefficient_mJ_per_K2_per_mol_of_atoms": 0.72, "density_g_per_cm3": 7.59, "volume_Å3_per_atom": 12.67, "magnetic_order": "antiferromagnetic", "kind_of_order_is_decided_in_this_method": true, "net_moment_μB_per_formula_unit": 0.0, "dimensions_of_bonding": 3, "is_polar": false, "nearest_neighbours_Å": {"Mn–N": 1.97, "Mo–N": 2.05, "Mo–Ga": 2.78}, "neighbours": {"Mo": "2 N at 2.05 Å (180° apart), 4 Ga at 2.78 Å and 8 Mn at 2.84 Å", "Mn": "2 N at 1.97 Å (180° apart), 4 Mn at 2.78 Å, 4 Mo at 2.84 Å and 4 Ga at 2.84 Å", "Ga": "4 Mo at 2.78 Å and 8 Mn at 2.84 Å [cuboctahedron]", "N": "4 Mn at 1.97 Å and 2 Mo at 2.05 Å [NMn₄Mo₂ octahedron]"}, "shortest_distances_of_other_pairs_Å": {"Mo–Mo": 3.93, "Ga–Ga": 3.93}, "lowest_mixture_of_other_formulas": [{"formula": "Mn3N2", "space_group": "I4/mmm", "share_of_atoms": 0.467, "formation_energy_eV_per_atom": -0.585, "structure_is_from": "the Materials Project"}, {"formula": "Mo3Ga", "space_group": "Pm-3n", "share_of_atoms": 0.267, "formation_energy_eV_per_atom": -0.187, "structure_is_from": "the Materials Project"}, {"formula": "MnGa", "space_group": "P4/mmm", "share_of_atoms": 0.24, "formation_energy_eV_per_atom": -0.236, "structure_is_from": "the Materials Project"}, {"formula": "GaN", "space_group": "P6_3mc", "share_of_atoms": 0.027, "formation_energy_eV_per_atom": -0.653, "structure_is_from": "the Materials Project"}], "energy_above_that_mixture_meV_per_atom": 19}, "structure": {"cell": {"a": 3.93, "c": 4.1}, "sites": [["Mo", "1a", 0, 0, 0], ["Mn", "2e", 0, 0.5, 0.5], ["Ga", "1c", 0.5, 0.5, 0], ["N", "1b", 0, 0, 0.5]], "relaxed_in": "r²SCAN", "before_relaxation": {"source": "a calculated one from the Alexandria database", "space_group": "P4/mmm", "cell": {"a": 3.809, "c": 4.154}, "sites": [["Mo", "1a", 0, 0, 0], ["Mn", "2e", 0, 0.5, 0.5], ["Ga", "1c", 0.5, 0.5, 0], ["N", "1b", 0, 0, 0.5]]}}, "notes_on_the_results": {"notes": ["The formation energy is relative to bcc Mo, antiferromagnetic δ-Mn (lower in r²SCAN than its usual form), α-Ga and N₂ molecules.", "In its magnetic order, a distortion strains the crystal by up to 0.3%, which is averaged out in the structure that is given."]}, "run_times": {"relaxation_and_ground_state": ["The learned potential PET-OMat, first guess at the structure, which DFT may not use (5 atoms): 9 s on 4 vCPUs (AMD EPYC).", "r²SCAN single point, 12 runs (spin-polarised): from 4 s (5 atoms, 150 k-points) to 21 s (10 atoms, 350 k-points, light settings) on 4 vCPUs (AMD EPYC), summing to 2.4 min.", "r²SCAN single point, 3 runs (spin-polarised): from 10 s (20 atoms, 180 k-points, light settings) to 15 s (10 atoms, 9×9×9 k-mesh) on 16 vCPUs (AMD EPYC), summing to 36 s.", "r²SCAN relaxation (5 atoms, 600 k-points, spin-polarised, 7 steps): 18 s on 4 vCPUs (AMD EPYC).", "r²SCAN relaxation, 2 runs (10 atoms, spin-polarised): 10 s (300 k-points, 7 steps) and 13 s (7×7×7 k-mesh, 6 steps) on 16 vCPUs (AMD EPYC).", "r²SCAN single point (5 atoms, 686 k-points, spin-polarised, light settings): 17 s on 4 vCPUs (AMD EPYC).", "r²SCAN single point with band energies (10 atoms, 9×9×9 k-mesh, bands at 254 k-points, spin-polarised): 16 s on 16 vCPUs (AMD EPYC).", "Together these used 32 vCPU-minutes."]}}